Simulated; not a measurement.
{"formula": "CrV2Te6", "space_group": "C2/m", "property": "Bader charges", "method": {"name": "r²SCAN+rVV10, with Bader's analysis of the density", "program": "our DFT code", "known_error": "In our tests on over 100 crystals, our DFT code's and VASP's mean charges of an element differed by 0.01 e in the median, and by about 0.3 e at most, in perchlorates, where our DFT code's match a calculation with all the electrons."}, "notes": ["Sites are numbered by element in the order of the structure's list, and are given only where an element's atoms differ by 0.05 e or more.", "A Bader charge is not an oxidation state: in a salt it's usually smaller, and in an alloy it also counts how the atoms share the space.", "Our own script averages the atoms' charges, and gives any maximum of the density on a bond between two like atoms of a non-metal or metalloid to those atoms.", "Electrons between the atoms, as in an electride, count as an atom's unless the density has a maximum there.", "The values leave out spin–orbit coupling.", "The remaining notes are on the crystal's structure and ground state.", "r²SCAN+rVV10 can give a metal moments that are too large, or that the real one lacks, and can choose the wrong order."], "caution": "The crystal's structure or ground state is in some doubt; see the notes after the results.", "values": {"mean_charges_e": {"Cr": 0.93, "V": 1.14, "Te": -0.53}, "charges_of_unlike_sites_e": {"Te1": -0.53, "Te2": -0.57, "Te3": -0.5}, "mean_basin_volumes_Å3": {"Cr": 11.8, "V": 11.4, "Te": 33.9}}, "structure": {"cell": {"a": 17.165, "b": 3.655, "c": 7.945, "beta": 107.15}, "sites": [["Cr", "2a", 0, 0, 0], ["V", "4i", 0.3238, 0, 0.6469], ["Te", "4i", 0.1649, 0, 0.0931], ["Te", "4i", 0.1626, 0, 0.5935], ["Te", "4i", 0.4928, 0, 0.7481]], "relaxed_in": "r²SCAN+rVV10", "starting_structure": "a calculated one from the Alexandria database"}, "ground_state": {"method": "r²SCAN+rVV10", "program": "our DFT code", "energy_above_hull_meV_per_atom": 79, "magnetic_order": "ferromagnetic", "kind_of_order_is_decided_in_this_method": false}, "notes_on_the_results": {"notes": ["The remaining notes are on the crystal's structure and ground state.", "Another structure of this formula, one from OQMD in space group C2/m too but with its atoms arranged differently, lies 12 meV per atom below the crystal.", "The magnetic order is undecided, since the lowest states are too close to rank with confidence."]}, "run_times": {"this_property": ["Our DFT code, r²SCAN+rVV10 single point with Bader charges (9 atoms, 450 k-points, spin-polarised): 71 s on 16 vCPUs (AMD EPYC)."]}}